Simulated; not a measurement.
{"formula": "Ag6SiO4(SeO4)", "space_group": "I4_1/amd", "property": "Seebeck coefficient against doping and temperature", "of": {"carriers": "electrons"}, "method": {"name": "Boltzmann equation at a constant relaxation time, on HSE06's bands with spin–orbit coupling, as our own script fitted them to its levels and r²SCAN's", "program": "The DFT code and BoltzTraP2 26.3.1", "known_error": "In our tests on five undoped semimetals at 300 K, it had the wrong sign in two, and missed the measured coefficients by 8 to 79 μV/K, while it gave another, Fe₂VAl, a false gap of about 1 eV. In later tests with the DFT code on ScAs and WSi₂, whose bands overlap by over 1 eV, it had the right signs, and missed their small coefficients by up to 7 μV/K. In our tests on 16 doped crystals with gaps under 1 eV in r²SCAN, it missed 66 measured coefficients by 20 μV/K in the median, and nine in ten by under 70."}, "notes": ["BoltzTraP2 interpolated the bands from 40 k-points that symmetry leaves distinct, and misses further points near the edges by about 2 meV.", "Each mass is that of one parabolic band with as many electrons and the same conductivity or Seebeck coefficient. Those are of the electrons alone, and count the undoped crystal's own among them.", "The values without an axis are for grains of all orientations side by side.", "While one sign of carrier conducts, the coefficient depends on how the relaxation time changes with energy, and not on its length. The second set of values has scattering in proportion to the density of states, which in doped crystals missed measurements by more, nearly always falling short, and sometimes had the wrong sign.", "The highest power factor is sought among the dopings of 10¹⁷ to 10²¹ per cm³ that give the coefficient the carriers' own sign, and leave the Fermi level within 0.5 eV of the gap.", "Doping only moves the Fermi level in the static crystal's bands, which is crude at 10²¹ per cm³. Phonon drag and polarons are left out, and whether the crystal can be so doped or so heated isn't calculated.", "The remaining notes are on the crystal's structure and ground state.", "r²SCAN puts Cu's and Ag's filled d levels too high, so such a compound's gap is typically 0.8 to 1.5 eV too narrow, and can close."], "caution": "Some of these results are doubtful; see the notes after them.", "structure": {"origin_choice": 2, "cell": {"a": 7.024, "c": 18.122}, "sites": [["Ag", "8e", 0, 0.25, 0.111], ["Ag", "16f", 0.2022, 0, 0], ["Si", "4a", 0, 0.75, 0.125], ["Se", "4b", 0, 0.25, 0.375], ["O", "16h", 0, 0.057, 0.4268], ["O", "16h", 0, 0.0577, 0.8231]], "relaxed_in": "r²SCAN", "starting_structure": "a guess, made by putting other elements into another crystal's structure, and relaxing or resizing it with learned potentials"}, "values": {"net_doping_per_cm3": [1e+18, 1e+19, 1e+20, 1e+21], "seebeck_coefficient_microvolt_per_K": {"300 K": [-426, -234, -77, null], "600 K": [-513, -318, -138, null], "900 K": [-443, -369, -185, null]}, "seebeck_coefficient_with_scattering_by_density_of_states_microvolt_per_K": {"300 K": [-378, -191, -49, null], "600 K": [-465, -270, -96, null], "900 K": [-461, -318, -135, null]}, "seebeck_coefficient_by_axis_microvolt_per_K": {"a": {"300 K": [-424, -232, -78, null], "600 K": [-513, -317, -139, null], "900 K": [-429, -367, -183, null]}, "c": {"300 K": [-430, -237, -75, null], "600 K": [-514, -318, -137, null], "900 K": [-465, -371, -188, null]}}, "conductivity_over_relaxation_time_1e18_per_ohm_m_s": {"300 K": [0.047, 0.47, 4.6, null], "600 K": [0.046, 0.46, 4.4, null], "900 K": [0.063, 0.44, 4.3, null]}, "conductivity_over_relaxation_time_by_axis_1e18_per_ohm_m_s": {"a": {"300 K": [0.044, 0.43, 4.1, null], "600 K": [0.042, 0.42, 4.0, null], "900 K": [0.058, 0.4, 3.8, null]}, "c": {"300 K": [0.055, 0.56, 5.5, null], "600 K": [0.055, 0.54, 5.2, null], "900 K": [0.074, 0.52, 5.1, null]}}, "undoped_seebeck_coefficient_microvolt_per_K": {"600 K": -313, "900 K": -271}, "undoped_seebeck_coefficient_with_scattering_by_density_of_states_microvolt_per_K": {"600 K": -593, "900 K": -438}, "undoped_seebeck_coefficient_by_axis_microvolt_per_K": {"a": {"600 K": -258, "900 K": -236}, "c": {"600 K": -408, "900 K": -329}}, "undoped_conductivity_over_relaxation_time_1e18_per_ohm_m_s": {"600 K": 0.0016, "900 K": 0.039}, "undoped_conductivity_over_relaxation_time_by_axis_1e18_per_ohm_m_s": {"a": {"600 K": 0.0015, "900 K": 0.037}, "c": {"600 K": 0.0017, "900 K": 0.043}}, "undoped_carriers_of_each_sign_per_cm3": {"600 K": 2.4e+16, "900 K": 6.5e+17}, "fermi_level_above_the_conduction_band_bottom_eV": {"300 K": [-0.06, 0.0, 0.13, null], "600 K": [-0.18, -0.06, 0.11, null], "900 K": [-0.3, -0.14, 0.08, null]}, "conductivity_mass_in_electron_masses": {"300 K": [0.59, 0.59, 0.61, null], "600 K": [0.61, 0.61, 0.64, null], "900 K": [0.64, 0.64, 0.66, null]}, "seebeck_mass_in_electron_masses": {"300 K": [0.59, 0.59, 0.57, null], "600 K": [0.59, 0.59, 0.59, null], "900 K": [0.6, 0.6, 0.6, null]}, "highest_power_factor_over_relaxation_time_1e10_W_per_m_K2_s": {"300 K": 3.2, "600 K": 8.4, "900 K": 16}, "doping_at_that_power_factor_per_cm3": {"300 K": 4e+19, "600 K": 1e+20, "900 K": 3e+20}, "seebeck_coefficient_at_that_power_factor_microvolt_per_K": {"300 K": -136, "600 K": -138, "900 K": -122}, "gap_of_these_bands_eV": 0.81}, "ground_state": {"method": "r²SCAN", "program": "dft", "energy_above_hull_meV_per_atom": 0, "magnetic_order": "none"}, "notes_on_the_results": {"notes": ["The bands are r²SCAN's, corrected by a fit to HSE06's own levels at 33 k-points. Near the edges the fit misses a point that is left out of it by about 2 meV, on average.", "The bands have a gap of 0.81 eV, against next to no gap or overlap in r²SCAN with spin–orbit coupling. HSE06 was made self-consistent on a thin k-mesh, which can widen a narrow gap by about 0.05 eV.", "Within 0.3 eV of their bottom, the conduction bands have minima at Γ (one valley).", "If the real crystal has a gap, even HSE06 may leave it too narrow or closed, since the structure was relaxed without one, which can move the bonds that set it.", "The undoped crystal's own electrons and holes change the coefficient by 10 μV/K or more up to 10¹⁸ per cm³ at 900 K, and the second set's often at heavier doping and lower temperature too. Those values hang on the gap, and on giving electrons and holes the same relaxation time.", "The undoped values hang on the gap, and the coefficient above all on the assumption that electrons and holes have the same relaxation time. At 600 K they hold only for a perfect crystal, since a real one's defects can outnumber so few carriers. At 300 K the gap is too wide for the sums to give them.", "A null Seebeck coefficient at one doping is where the Fermi level would lie over 0.5 eV beyond the gap, which wasn't calculated."]}, "run_times": {"this_property": ["r²SCAN+SOC single point with band energies, 4 runs (32 atoms, 147 k-points): from 45 s (bands at 43 k-points) to 78 s (bands at 18 k-points) on 16 vCPUs, summing to 4.0 min.", "Gaussian-process model of a hybrid's correction to the bands, 3 runs: 1 s each on 4 vCPUs (AMD EPYC), summing to 3 s.", "HSE06+SOC single point with band energies, 5 runs (32 atoms, 9 k-points, bands at 6 k-points, light settings): 2.5 to 4.8 min each on 32 vCPUs (Intel Xeon), summing to 16 min.", "BoltzTraP2, band interpolation and Boltzmann transport (32 atoms, 8 bands, 40 irreducible k-points): 4 s on 4 vCPUs (AMD EPYC).", "BoltzTraP2, band interpolation and search for valleys (32 atoms, 8 bands, 40 irreducible k-points): 3 s on 4 vCPUs (AMD EPYC).", "Together these used 9.6 vCPU-hours."]}}